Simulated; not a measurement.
{"formula": "La3Mn4CmO12", "space_group": "Pm", "property": "magnetic ground state among collinear orders", "method": {"name": "r²SCAN+U (U = 1.7 eV on Mn)", "program": "dft", "known_error": "On oxides and halides with a U in our tests, it told rightly whether a magnet has a net moment or is an antiferromagnet in 158 of 184, missed measured ordered moments by 0.3 μB on average, and gave an order to 10 of 11 that really have none."}, "notes": ["The moments are spins alone, and a site's is that within a sphere whose radius is about 0.4 of its atom's shortest bond.", "A label such as Mn1 counts that element's sites, in the structure's order.", "The values with spin–orbit coupling rest on a further run, with no atom moved and the spins started along c. All the others leave it out.", "The polarisation is averaged over about 0.1 eV.", "Nearly all the compounds of Cm from which the hull is built are copies of like elements' compounds, so a missing competing phase is likelier than usual."], "caution": "Some of these results are doubtful; see the notes after them.", "values": {"magnetic_order": "ferrimagnetic", "kind_of_order_is_decided_in_this_method": false, "net_moment_μB_per_formula_unit": 9.0, "magnetisation_T": 0.43, "site_moments_μB": {"Mn1": 3.42, "Mn2": 3.43, "Cm": -6.41}, "spin_polarisation_at_fermi_level_percent": 100, "whole_band_gap_of_the_insulating_spin_eV": 3.66, "with_spin_orbit": {"sizes_of_spin_moments_μB": {"Mn": 3.42, "Cm": 6.23}, "net_spin_moment_μB_per_formula_unit": 9.16}, "without_it_on_the_same_k_points": {"sizes_of_spin_moments_μB": {"Mn": 3.42, "Cm": 6.41}, "net_spin_moment_μB_per_formula_unit": 9.0}, "list_of_orders": [{"order": "the ground state's order (spins opposed in all of the Cm–Mn2 pairs at 3.19 Å, none of the Mn1–Mn1 pairs at 3.86 Å, none of the Mn2–Mn2 pairs at 3.87 Å, none at 3.90 Å and none of the Mn1–Mn2 pairs at 3.94 Å)", "energy_meV_per_magnetic_atom": -7.3}, {"order": "parallel spins", "energy_meV_per_magnetic_atom": 0}, {"order": "spins opposed in all of the Cm–Mn2 pairs at 3.19 Å, none of the Mn1–Mn1 pairs at 3.86 Å, none of the Mn2–Mn2 pairs at 3.87 Å, all at 3.90 Å and none of the Mn1–Mn2 pairs at 3.94 Å", "energy_meV_per_magnetic_atom": 9.1}, {"order": "spins opposed in half of the Cm–Mn2 pairs at 3.19 Å, all of the Mn1–Mn1 pairs at 3.86 Å, all of the Mn2–Mn2 pairs at 3.87 Å, all at 3.90 Å and all of the Mn1–Mn2 pairs at 3.94 Å", "energy_meV_per_magnetic_atom": 121}]}, "structure": {"cell": {"a": 5.512, "b": 7.768, "c": 5.678, "beta": 90.12}, "sites": [["La", "1a", 0, 0, 0], ["La", "1a", 0.4823, 0, 0.4972], ["La", "1b", 0.5, 0.5, 0.5894], ["Mn", "2c", 0.4908, 0.2518, 0.0431], ["Mn", "2c", 0.9924, 0.2509, 0.5444], ["Cm", "1b", 0.9797, 0.5, 0.0983], ["O", "1a", 0.5669, 0, 0.0545], ["O", "1a", 0.9151, 0, 0.5595], ["O", "1b", 0.0681, 0.5, 0.5197], ["O", "1b", 0.4005, 0.5, 0.0288], ["O", "2c", 0.2134, 0.2104, 0.2441], ["O", "2c", 0.2728, 0.2104, 0.7425], ["O", "2c", 0.7158, 0.2917, 0.3396], ["O", "2c", 0.7737, 0.2965, 0.8474]], "relaxed_in": "r²SCAN+U (U = 1.7 eV on Mn)", "starting_structure": "a guess, made by putting other elements into another crystal's structure, with its cell estimated from like compounds, by learned potentials and a fit to DFT's volumes"}, "ground_state": {"method": "r²SCAN+U", "program": "dft", "energy_above_hull_meV_per_atom": 6}, "notes_on_the_results": {"notes": ["By their coarse meshes of k-points, the list's energies can be several meV off.", "The magnetic order is undecided, since the lowest states are too close to rank with confidence. One of them has opposed spins and no net moment, and the values are for another. Spins are opposed in all of the Cm–Mn2 pairs at 3.19 Å and in all of the Cm–Mn1 pairs at 3.33 Å. The pairs that O bridges at over 140° are Mn–O–Mn at 3.86 to 3.96 Å (151 to 156°), all parallel.", "This is the lowest state found from 39 collinear starts. The list's distances and energies, per Mn or Cm atom, are from rougher runs with fewer k-points, on the structure relaxed from parallel spins. With the full k-points, and relaxed only where that promised a gain, this state lies 7.2 meV per Mn or Cm atom below parallel spins. Relaxing this order promised next to no gain, so its structure is the one to which the parallel start relaxed. The gap depends on the order: in r²SCAN+U and on the same k-points, another state, with opposed spins and no net moment, has a gap of 0.70 eV. The list leaves out further states, from +14.1 up.", "The electrons with a U may settle in several states, and this is the lowest that a search found in this cell.", "It is a half-metal, with its gap in the minority spin.", "The crystal comes out as a metal with its U, which suits insulators: a U favours moments, and an order of charges or orbitals that would open a gap can be missed."]}}